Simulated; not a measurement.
{"formula": "RbNiPaS3", "space_group": "Cmcm", "property": "effective masses", "method": {"name": "r²SCAN without spin–orbit coupling or phonons, as the bare bands' conductivity masses, averaged over each edge's carriers at 300 K", "program": "The DFT code and BoltzTraP2 26.3.1"}, "notes": ["A carrier's mass is the harmonic mean over directions.", "The distance to the next band is the least at one k-point, among the states within 0.1 eV of the edge.", "Values are capped at 50 mₑ. A heavier mass is only rough, and the interpolation's noise can make it far too light.", "In reality an actinide's 5f bands are much changed by spin–orbit coupling and by correlation, which are left out, so the figures for any edge that is made of them are only a rough guide.", "Coordinates of k are in the reciprocal axes of the conventional cell.", "The remaining notes are on the crystal's structure and ground state.", "Few compounds of Pa have been made, so a missing competing phase is likelier than usual.", "With spin–orbit coupling a gap in r²SCAN is usually too narrow, so it needn't be nearer the real one than the gap without."], "caution": "Some of these results are doubtful; see the notes after them.", "values": {"electron_mass_mₑ": 12, "electron_masses_by_direction_mₑ": {"along a": 4.5, "along c": "over 50", "along b": "over 50"}, "electron_density_of_states_mass_mₑ": 21, "effective_density_of_conduction_states_at_300_K_per_cm3": 2.5e+21, "conduction_bottom_at": "zone-boundary point k = (0.5, 0.5, 0)", "distance_to_the_next_conduction_band_eV": 0.0, "hole_mass_mₑ": 3.0, "hole_masses_by_direction_mₑ": {"along a": 1.1, "along c": 15, "along b": "over 50"}, "hole_density_of_states_mass_mₑ": 7.2, "effective_density_of_valence_states_at_300_K_per_cm3": 4.8e+20, "valence_top_at": "zone-boundary point k = (0, 1, 0)", "distance_to_the_next_valence_band_eV": 0.0}, "structure": {"cell": {"a": 3.904, "b": 14.676, "c": 10.07}, "sites": [["Rb", "4c", 0, 0.2598, 0.25], ["Ni", "4c", 0, 0.5282, 0.25], ["Pa", "4a", 0, 0, 0], ["S", "4c", 0, 0.9433, 0.25], ["S", "8f", 0, 0.3826, 0.5676]], "relaxed_in": "r²SCAN", "starting_structure": "a calculated one from the Alexandria database"}, "ground_state": {"method": "r²SCAN", "program": "dft", "energy_above_hull_meV_per_atom": 0, "magnetic_order": "none"}, "notes_on_the_results": {"notes": ["The conduction band comes within 0.02 eV of its bottom at the zone-boundary point k = (0, 1, 0) too.", "Electrons, whose edge lies at the zone-boundary point k = (0.5, 0.5, 0): 4.49 mₑ along a, 53 along c and 120 along b, with a harmonic mean of 12.0. Their band comes within 0.02 eV of that edge at the zone-boundary point k = (0, 1, 0), where the gap counts as direct. Their density-of-states mass, with all bands and valleys, is 21.3 mₑ. At the edge's own wavevector, the next band lies 0.02 eV higher. Among the states within 0.1 eV of the edge, that vertical distance falls to zero.", "Holes, whose edge lies at the zone-boundary point k = (0, 1, 0): 1.08 mₑ along a, 14.7 along c and 400 along b, with a harmonic mean of 3.02. Their density-of-states mass, with all bands and valleys, is 7.18 mₑ. At the edge's own wavevector, the next band lies 0.06 eV lower. Among the states within 0.1 eV of the edge, that vertical distance falls to zero.", "The gap of these bands, 0.65 eV, is well under HSE06's with spin–orbit coupling, 1.44, so their edges may be other states than the real ones, or have other shapes.", "The remaining notes are on the crystal's structure and ground state.", "At its size, the gap in r²SCAN is typically 20 to 40% too narrow, by our tests, and can be under half the real one."], "on_the_method": {"known_error": "We have no test on bands as narrow as its electrons' and holes', whose masses depend strongly on the functional, and whose real carriers often hop as small polarons."}}, "run_times": {"this_property": ["r²SCAN single point with band energies, 5 runs (12 atoms, 96 k-points): from 9 s (bands at 48 k-points) to 55 s (bands at 320 k-points) on 16 vCPUs (Intel Xeon), summing to 2.4 min.", "BoltzTraP2, band interpolation and Boltzmann transport (12 atoms, 13 bands, 523 irreducible k-points): 6 s on 4 vCPUs (AMD EPYC).", "Together these used 38 vCPU-minutes."]}}